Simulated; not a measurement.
{"formula": "C17H16N2S", "space_group": "P-1", "property": "band gap under pressure", "method": {"name": "r²SCAN+rVV10, from cells of slightly less and more volume with the shape and atoms relaxed, at 0 K", "program": "dft", "known_error": "In our tests of r²SCAN on nine mostly stiff crystals without moments, the gap's dE/d ln V was on average 1.0 eV from the measured one and its dE/dP 7 meV per GPa, though a soft crystal's error per GPa can be many times that."}, "notes": ["Its molecules, chains or layers are only weakly bound to one another, so the modulus, and any slope per GPa, is rough."], "caution": "Some of these results are doubtful; see the notes after them.", "structure": {"cell": {"a": 8.131, "b": 9.401, "c": 9.648, "alpha": 88.47, "beta": 71.62, "gamma": 84.77}, "sites": [["C", "2i", 0.0044, 0.3809, 0.3648], ["C", "2i", 0.0225, 0.3237, 0.8886], ["C", "2i", 0.0448, 0.4831, 0.26], ["C", "2i", 0.0796, 0.1669, 0.5002], ["C", "2i", 0.0792, 0.4173, 0.775], ["C", "2i", 0.079, 0.1366, 0.0518], ["C", "2i", 0.0921, 0.8391, 0.8507], ["C", "2i", 0.1223, 0.2731, 0.3955], ["C", "2i", 0.1361, 0.2178, 0.9259], ["C", "2i", 0.1844, 0.0241, 0.0899], ["C", "2i", 0.2227, 0.0709, 0.5003], ["C", "2i", 0.2688, 0.4161, 0.6901], ["C", "2i", 0.3178, 0.1928, 0.8243], ["C", "2i", 0.374, 0.1047, 0.3972], ["C", "2i", 0.3917, 0.3343, 0.7628], ["C", "2i", 0.4102, 0.4218, 0.8874], ["C", "2i", 0.4292, 0.6943, 0.3507], ["H", "2i", 0.0514, 0.8398, 0.4264], ["H", "2i", 0.1146, 0.6693, 0.0483], ["H", "2i", 0.1303, 0.6256, 0.5693], ["H", "2i", 0.1804, 0.4902, 0.1962], ["H", "2i", 0.2155, 0.9796, 0.5721], ["H", "2i", 0.2883, 0.3687, 0.5825], ["H", "2i", 0.2848, 0.4452, 0.9713], ["H", "2i", 0.3048, 0.526, 0.6694], ["H", "2i", 0.312, 0.1277, 0.7335], ["H", "2i", 0.34, 0.754, 0.3019], ["H", "2i", 0.3776, 0.5922, 0.391], ["H", "2i", 0.4035, 0.1327, 0.8766], ["H", "2i", 0.4357, 0.7544, 0.4442], ["H", "2i", 0.462, 0.5233, 0.8467], ["H", "2i", 0.5029, 0.0511, 0.3721], ["H", "2i", 0.4982, 0.3627, 0.9381], ["N", "2i", 0.2321, 0.8183, 0.7704], ["N", "2i", 0.2667, 0.9293, 0.122], ["S", "2i", 0.3432, 0.2524, 0.299]], "relaxed_in": "r²SCAN+rVV10", "starting_structure": "a measured one from the Crystallography Open Database"}, "values": {"gap_slope_with_pressure_meV_per_GPa": -54.2, "gap_slope_with_log_volume_eV": 0.64, "least_direct_gap_slope_with_log_volume_eV": 0.67, "hydrostatic_bulk_modulus_GPa": 11.9}, "ground_state": {"method": "r²SCAN+rVV10", "program": "dft", "energy_above_hull_meV_per_atom": 220, "band_gap_eV": 1.66, "magnetic_order": "none"}, "notes_on_the_results": {"notes": ["With 2% less and more volume (steps of 0.02 in ln V), and the shape and atoms relaxed, the pressure changes by +0.26 and −0.21 GPa, which is a bulk modulus of 11.9 GPa. Each 1% of volume changes a by 0.32%, b by 0.40% and c by 0.31%, and the angles too.", "The r²SCAN+rVV10 gap changes by −13 meV when squeezed and by +12 meV when stretched, so dE/d ln V is 0.64 eV and dE/dP is −54.2 meV per GPa.", "The least direct gap changes by −14 meV when squeezed and by +13 meV when stretched, so its dE/d ln V is 0.67 eV and its dE/dP is −56.4 meV per GPa.", "A slope of under 1 eV in the volume is within the method's error, so even its sign is unsure.", "The remaining notes are on the crystal's structure and ground state.", "In our tests on crystals of molecules, so narrow a gap in r²SCAN+rVV10 was typically 25 to 40% narrower than HSE06's, which may itself be too narrow."]}, "run_times": {"this_property": ["r²SCAN+rVV10 relaxation in a fixed cell, 11 runs (72 atoms, 64 k-points): from 29 s (5 steps) to 8.1 min (11 steps) on 16 vCPUs, summing to 23 min.", "r²SCAN+rVV10 single point with band energies, 3 runs (72 atoms, 3×3×3 k-mesh, bands at 65 k-points): 15 to 37 s each on 16 vCPUs, summing to 67 s.", "Together these used 6.4 vCPU-hours."]}}